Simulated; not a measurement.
{"material": "amorphous Hf₅₄Zr₄₆ oxide", "family": "optical oxide films and glasses", "design": {"base": "Zr", "second": "Hf", "second_percent": 54, "third": null, "third_percent": 0, "fourth": null, "fourth_percent": 0}, "nominal_atomic_percent": {"Hf": 18.0, "O": 66.67, "Zr": 15.33}, "method": "The learned potential PET-MAD-S 1.6 cooled 6 melts of about 100 atoms (starting temperature 4100 to 4500 K) at 91 to 98 K/ps, with its pressure corrected to DFT's, to 45% of their starting temperature, and then to 300 K in a few ps. r²SCAN+rVV10 then relaxed each glass's atoms and volume at 0 K. Springs kept the hot anions from pairing. So fast a quench leaves more disorder than a real glass has, and the composition may really crystallise or unmix. VASP then calculated the cells in r²SCAN+rVV10 at one k-point, without spin. A cell counts as relaxed if no force is over 0.15 eV/Å. A learned potential proposes how the ions follow a strain or a field, and directions in which it slides are pinned. That can leave one cell's modulus a fifth too high. The moduli are Voigt's averages, an upper bound. Neighbours are counted within 1.32 times the cation's usual distance to its three nearest anions, and their means are over the cations. The mean bond length averages each kind of bond's median. The formation energy is from the elements' crystals and molecules, whose runs had their own cutoff and k-meshes, with no correction. The electrons' responses are plain r²SCAN's. The spectrum is of independent electrons on a finer mesh, with the empty bands raised by HSE06's shift. Tauc's line is fitted where α is 30,000 to 200,000 per cm, and no gap is given where it ends well below the cells' lowest transitions. The index is at 633 nm, from ε∞ in a finite field, with that spectrum's dispersion.", "check_against_measurements": {"summary": "Against measurements on dense films and bulk glasses of oxides and oxynitrides, this method's mean error, and its root-mean-square error in a change, were: density 1% low and 5% (45 cases); Young's modulus 18% low and 21% (29 cases); index 1% high and 3% (34 cases); dielectric constant κ 3% low and 37% (76 cases); Tauc gap 13% low and 23% (31 cases, and 1 with no value). Over amorphous materials of all sorts, they were 1% high and 2% for 50 bond lengths, and 1% high and 13% for 53 coordination numbers. No formation energy or thermal conductivity was compared.", "properties": {"density": {"bar": "met", "least_change_taken_as_resolved": "12%"}, "Young's modulus": {"bar": "missed, with an error in a change of 21% (23% among films), against a bar of 11% and 64% for predicting no change", "least_change_taken_as_resolved": "26%"}, "refractive index": {"bar": "missed, with an error in a change of 4.1% among films, against a bar of 3.5% and 19% for predicting no change", "least_change_taken_as_resolved": "7%"}, "dielectric constant κ": {"bar": "missed, with an error in a change of 37% (45% among films), against a bar of 15% and 90% for predicting no change", "least_change_taken_as_resolved": "57%"}, "Tauc gap": {"bar": "missed, with an error in a change of 23%, against a bar of 9% and 39% for predicting no change", "least_change_taken_as_resolved": "26%"}, "mean bond length": {"bar": "missed, with an error in a change of 2.7% among films, against a bar of 2% and 22% for predicting no change", "least_change_taken_as_resolved": "4%"}, "mean coordination number": {"bar": "missed, with an error in a change of 13% (15% among films), against a bar of 10% and 69% for predicting no change", "least_change_taken_as_resolved": "17%"}}}, "known_limit": "In the comparison with measurements, five of nine films with much La or Zr had a calculated κ of 1.6 to 1.8 times the measured one, though two of LaLuO₃ had a third too little. So a rise in κ that comes from adding either may not be real.", "density_g_per_cm3": {"mean": 7.568, "standard_error": 0.065, "cells": 6}, "youngs_modulus_gpa": {"mean": 146.714, "standard_error": 4.856, "cells": 6}, "refractive_index": {"mean": 2.127, "standard_error": 0.014, "cells": 4}, "static_dielectric_constant": {"mean": 20.284, "standard_error": 0.844, "cells": 4}, "tauc_gap_ev": {"mean": 5.234, "standard_error": 0.049, "cells": 4}, "mean_coordination": {"mean": 6.45, "standard_error": 0.042, "cells": 6}, "mean_bond_length_angstrom": {"mean": 2.113, "standard_error": 0.004, "cells": 6}, "formation_energy_ev_per_atom": {"mean": -3.698, "standard_error": 0.005, "cells": 6}, "reuss_lower_bound_on_youngs_modulus_gpa": 137.799, "neighbours": {"Hf": {"O": {"number": 6.398, "median_distance_angstrom": 2.096}}, "O": {"Hf": {"number": 1.728, "median_distance_angstrom": 2.096}, "Zr": {"number": 1.498, "median_distance_angstrom": 2.132}}, "Zr": {"O": {"number": 6.511, "median_distance_angstrom": 2.132}}}, "spectrum": {"note": "Near and below the gap it includes the defect states that so fast a quench leaves.", "photon_energy_ev": [4.2, 4.7, 5.2, 5.7, 6.2, 6.7, 7.2, 7.7, 8.2], "epsilon_2": [0.0, 0.0, 0.026, 0.35, 1.298, 2.854, 4.428, 5.31, 5.667]}, "notes_on_the_results": {"remarks": ["HSE06's highest filled and lowest empty levels at Γ, which may be a defect's, lie 5.05, 5.36, 4.94, 4.97 eV apart in the cells. It puts the six levels on each side of the gap 1.12 eV further apart, on average, than r²SCAN does.", "Tauc's line is fitted to the cells' mean r²SCAN spectrum of independent electrons, raised by that much, where α is 30,000 to 200,000 cm⁻¹. α first reaches 10,000 cm⁻¹ at 5.45 eV and 100,000 cm⁻¹ at 6.05 eV.", "The cells' own indices are 2.135, 2.139, 2.147, 2.087, and those cells' mean density is 7.565 g/cm³."]}, "run_times": ["melt and quench on the learned potential PET-MAD-S 1.6, 6 runs (99 to 102 atoms): 3,356 to 9,513 s each on 4 vCPUs (AMD EPYC, Intel Xeon).", "r²SCAN+rVV10 relaxation in VASP, 6 runs (99 to 102 atoms): 248 to 521 s each on 16 vCPUs (AMD EPYC, Intel Xeon).", "r²SCAN response to a field in VASP, 4 runs (99 to 102 atoms): 916 to 1,454 s each on 16 vCPUs (Intel Xeon).", "r²SCAN+rVV10 force constants in VASP, 4 runs (99 to 102 atoms): 518 to 755 s each on 16 vCPUs (AMD EPYC, Intel Xeon).", "r²SCAN+rVV10 elastic constants in VASP, 6 runs (99 to 102 atoms): 840 to 8,031 s each on 16 vCPUs (AMD EPYC, Intel Xeon).", "HSE06 levels in VASP, 4 runs (99 to 102 atoms): 173 to 341 s each on 16 vCPUs (AMD EPYC, Intel Xeon).", "r²SCAN optical spectrum in VASP, 4 runs (99 to 102 atoms): 589 to 1,135 s each on 16 vCPUs (AMD EPYC, Intel Xeon)."]}